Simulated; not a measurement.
{"formula": "Ag2Zn2F7", "space_group": "Fd-3m", "property": "plasma frequency and Fermi velocity", "method": {"name": "r²SCAN", "program": "The DFT code and BoltzTraP2 26.3.1", "known_error": "In our tests on 28 metals, its plasma frequencies missed the measured ones by 13% in the median and were mostly too high, most of all in the magnets Fe and FeSn, at 1.7 and 2.6 times the measured."}, "notes": ["BoltzTraP2 interpolated the bands from 84 irreducible k-points. The sums over the Fermi surface are at 300 K, without spin–orbit coupling. The plasma frequency is Drude's, unscreened. All electrons are taken to have one mean free path λ, which isn't calculated. Correlations that make electrons heavier are left out.", "These are the figures of the magnetic order that is given, and can change much with that order.", "The remaining notes are on the crystal's structure and ground state.", "Without a U, r²SCAN can turn an insulating oxide or halide with moments into a metal.", "r²SCAN can give a metal moments that are too large, or that the real one lacks, and can choose the wrong order."], "caution": "The crystal's structure or ground state is in some doubt; see the notes after the results.", "structure": {"origin_choice": 2, "cell": {"a": 10.372}, "sites": [["Ag", "16c", 0, 0, 0], ["Zn", "16d", 0.5, 0.5, 0.5], ["F", "8a", 0.125, 0.125, 0.125], ["F", "48f", 0.4193, 0.125, 0.125]], "relaxed_in": "r²SCAN", "starting_structure": "a calculated one from the Alexandria database"}, "values": {"plasma_frequency_eV": 0.51, "rms_fermi_velocity_1e5_m_per_s": 0.75, "resistivity_times_mean_free_path_1e-16_ohm_m2": 188, "spin_polarisation_of_current_percent": -100}, "ground_state": {"method": "r²SCAN", "program": "dft", "energy_above_hull_meV_per_atom": 11, "magnetic_order": "ferromagnetic"}, "notes_on_the_results": {"notes": ["The mean plasma frequency is 0.00 eV for the majority spin and 0.51 eV for the minority spin, which add in squares. In these sums the two spins have 0.00 and 0.23 states per eV and atom. With one relaxation time, the current's spin polarisation is 100%, in favour of the minority spin.", "The remaining notes are on the crystal's structure and ground state.", "The Ag ions lie on a symmetry axis and, by a rough count from the net moment, may have their d level partly filled, and no run started from a Jahn–Teller distortion that alternates from ion to ion. So r²SCAN could have missed a gap that needs such a distortion, or an order of the orbitals or charges.", "The ground state's Fermi level lies about 0.2 eV below a gap of about 2.7 eV, with 2 holes between them for every 22 atoms."]}, "run_times": {"this_property": ["r²SCAN single point with band energies, 7 runs (22 atoms, 8×8×8 k-mesh, spin-polarised): from 14 s (bands at 20 k-points) to 41 s (bands at 160 k-points) on 16 vCPUs (AMD EPYC), summing to 3.4 min.", "BoltzTraP2, band interpolation and Boltzmann transport, 3 runs (22 atoms, 12 bands): from 5 s (20 irreducible k-points) to 5 s (84 irreducible k-points) on 4 vCPUs (Intel Xeon), summing to 15 s.", "Together these used 55 vCPU-minutes."]}}